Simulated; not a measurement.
{"formula": "Ca4PI5", "space_group": "C2/m", "property": "band gap", "method": {"name": "HSE06, without phonons or spin–orbit coupling, but for the values that name the coupling", "program": "dft", "known_error": "In our tests on 150 semiconductors to which it gave 1 to 4 eV, HSE06 missed the measured gap by 0.3 eV on average, and was up to about 1 eV too narrow in ionic ones."}, "notes": ["The change that spin–orbit coupling makes to the gap is from HSE06 made self-consistent with it.", "Coordinates of k are in the reciprocal axes of the conventional cell."], "values": {"band_gap_eV": 2.9, "gap_type": "indirect", "valence_top_at": "Γ", "conduction_bottom_at": "zone-boundary point k = (0.5, 0.5, 0)", "least_direct_gap_eV": 2.97, "least_direct_gap_at": "zone-boundary point k = (1, 0, 0)", "band_gap_with_spin_orbit_eV": 2.88, "least_direct_gap_with_spin_orbit_eV": 2.95}, "structure": {"cell": {"a": 19.142, "b": 4.345, "c": 8.679, "beta": 103.62}, "sites": [["Ca", "4i", 0.1528, 0, 0.0838], ["Ca", "4i", 0.4982, 0, 0.7778], ["P", "2a", 0, 0, 0], ["I", "2c", 0, 0, 0.5], ["I", "4i", 0.3301, 0, 0.1692], ["I", "4i", 0.331, 0, 0.6575]], "relaxed_in": "r²SCAN+rVV10", "starting_structure": "a calculated one from the Alexandria database"}, "ground_state": {"method": "r²SCAN+rVV10", "program": "dft", "energy_above_hull_meV_per_atom": 9, "band_gap_eV": 2.39, "band_gap_with_spin_orbit_eV": 2.37, "magnetic_order": "none"}, "run_times": {"this_property": ["HSE06 single point with band energies, 2 runs (10 atoms): 12 s (15 k-points, bands at 2 k-points) and 24 s (36 k-points, bands at 6 k-points) on 16 vCPUs (AMD EPYC).", "HSE06+SOC single point with band energies (10 atoms, 15 k-points, bands at 2 k-points): 89 s on 16 vCPUs (AMD EPYC).", "Together these used 33 vCPU-minutes."]}}